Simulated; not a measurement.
{"formula": "Ba2MnPuSe5", "space_group": "Cmc2_1", "property": "orbital make-up of the electronic states", "method": {"name": "r²SCAN+rVV10, with Löwdin's projections of the states", "program": "our DFT code", "known_error": "In our tests on 61 crystals, our DFT code and VASP agreed within 0.05 eV on a centre and 1 point on a share nine times in ten, but another choice of orbitals often changes a share by 10 to 60% of itself, and typically moves a centre by 0.1 eV, or by 0.3 for an early metal's d and 0.7 for a metal's p."}, "notes": ["Our DFT code projects the states on free atoms' orbitals, made orthogonal by Löwdin's method, and our own script averages over energy, so counts and shares are approximate.", "A shell's centre is the mean energy of the middle 80% of its filled states, over all its element's atoms, and its marks are the means around their 10% and 90% points. Its count includes its share of the bonds, so a formally empty shell has one too.", "Energies are from the Fermi level, and states are counted down to −12 eV, or −17 for Ba 5p, Pu 6d and Se 4p. A shell may have gaps between its marks, so its centre is a mean and needn't be a level. Weight in a distant band can pull a mark far out, and the centre too.", "In reality the 5f states of Pu are much changed by spin–orbit coupling and by correlation, which are left out, so their figures are only a rough guide.", "Densities of states are of both spins, and are converged to about 5%, except beside narrow peaks and in dips. Those at the Fermi level are averaged over about 0.1 eV, so beside a steep edge they take in its tail.", "The rest of the states lies in shells that aren't named, such as most elements' outer s, or in no orbital, as between the atoms. Most metals' empty p shells aren't projected on, so their neighbours' counts and shares take in part of that weight.", "The empty d shell of Ba is projected on for the shares, and not for the counts.", "The d shells of Ba and Pu are wide enough to take in part of the neighbours' states, so their weight in the filled states and at the Fermi level can be too high.", "These states are calculated without spin–orbit coupling, which would split Ba 5p and Se 4p.", "The remaining notes are on the crystal's structure and ground state.", "A partly filled 5f shell has several states in r²SCAN, and a calculation can end in one that is up to 0.1 eV per atom above the lowest, with another gap and another ranking of the magnetic orders.", "r²SCAN puts the filled 5f levels of plutonium too high and the empty ones too low, which can close a gap, and then makes its magnetic order unreliable.", "r²SCAN+rVV10 can give a metal moments that are too large, or that the real one lacks, and can choose the wrong order."], "caution": "The crystal's structure or ground state is in some doubt; see the notes after the results.", "structure": {"cell": {"a": 4.343, "b": 18.401, "c": 13.163}, "sites": [["Ba", "4a", 0, 0.1134, 0], ["Ba", "4a", 0, 0.1242, 0.367], ["Mn", "4a", 0, 0.4437, 0.2525], ["Pu", "4a", 0, 0.2029, 0.6679], ["Se", "4a", 0, 0.0479, 0.6544], ["Se", "4a", 0, 0.2933, 0.0267], ["Se", "4a", 0, 0.3103, 0.3134], ["Se", "4a", 0, 0.3528, 0.6817], ["Se", "4a", 0, 0.5022, 0.4184]], "relaxed_in": "r²SCAN+rVV10", "starting_structure": "a calculated one from the Alexandria database"}, "values": {"filled_shells": {"Ba 5p": {"electrons_per_atom": 6.0, "centre_eV": -12.79, "lower_mark_eV": -13.4, "upper_mark_eV": -11.7}, "Mn 3d": {"electrons_per_atom": 5.3, "centre_eV": -3.11, "lower_mark_eV": -4.1, "upper_mark_eV": -1.2}, "Pu 6d": {"electrons_per_atom": 2.4, "centre_eV": null, "lower_mark_eV": null, "upper_mark_eV": -1.8}, "Pu 5f": {"electrons_per_atom": 5.2, "centre_eV": -1.61, "lower_mark_eV": -2.4, "upper_mark_eV": -0.7}, "Se 4p": {"electrons_per_atom": 4.9, "centre_eV": -2.3, "lower_mark_eV": -3.9, "upper_mark_eV": -1.1}}, "states_at_the_fermi_level_per_eV_per_atom": 0.19, "mean_states_per_eV_per_atom_in_ranges_from_the_fermi_level": {"−1.5 to 0 eV": 0.65, "−0.3 to 0 eV": 0.092, "0 to 0.3 eV": 0.61, "0 to 1.5 eV": 0.22}, "shares_at_the_fermi_level_percent": {"Pu 5f": 66, "Se 4p": 25, "Mn 3d": 4, "Ba 5d": 2, "Pu 6d": 1, "the rest": 2}, "states_at_the_fermi_level_per_eV_per_atom_of_its_element": {"Ba 5d": 0.017, "Mn 3d": 0.067, "Pu 6d": 0.013, "Pu 5f": 1.1, "Se 4p": 0.084}}, "ground_state": {"method": "r²SCAN+rVV10", "program": "our DFT code", "energy_above_hull_meV_per_atom": 8, "magnetic_order": "ferromagnetic", "kind_of_order_is_decided_in_this_method": false}, "notes_on_the_results": {"notes": ["Part of Pu 6d lies far down, among the s bands, which pull its lower mark down to −12.9 eV, and can pull its centre too, which comes out at −4.62 eV, so neither is given as a value.", "Within 1.5 eV of the Fermi level the density of states, per eV and atom and averaged over about 0.1 eV, is highest (1.64) at the lower end of that range. Unaveraged, it is under 0.002, as in a gap or a very light band, from about +0.96 to +1.31 eV.", "The remaining notes are on the crystal's structure and ground state.", "The ground state's moments on plutonium are the spins alone, without the orbital moments that spin–orbit coupling brings. The real moments on plutonium, and their order, may be quite different, or they may vanish.", "The magnetic order is undecided, since the states that were compared may fill their orbitals differently.", "The ground state's bands, in r²SCAN+rVV10, touch or overlap only slightly, and that functional can close a real gap."]}, "run_times": {"this_property": ["Our DFT code, r²SCAN+rVV10 single point with density of states, 2 runs (18 atoms, 243 k-points, 1,280-point k-mesh for the density of states, spin-polarised): 25 to 26 min each on 16 vCPUs (Intel Xeon).", "Of these, the runs added for the analysis of the shells (methods run: r²SCAN+rVV10) used 6.6 vCPU-hours.", "Of these, the runs added for the analysis of the Fermi level (methods run: r²SCAN+rVV10) used 6.8 vCPU-hours.", "A calculation may also rest on runs that weren't added for it."]}}